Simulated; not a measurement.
{"material": "amorphous La₀.₆Ta₀.₄O₁.₉ on GaAs", "family": "amorphous insulators on silicon, germanium and other cubic channels", "design": {"channel": "GaAs", "host": "La", "guest": "Ta", "share": 0.4, "nitrogen": 0}, "what": "one cell of amorphous La₀.₆Ta₀.₄O₁.₉", "formula": "La19Ta13O61", "method": "Quenched from the melt with the learned potential PET-MAD, which also gave the vibrations, and relaxed with its cell in r²SCAN (our DFT code). The gap with vibrations is from one snapshot, so its difference from the gap at rest is noisy. A gap is at Γ. It passes over one filled level for every 20 anions, and up to as many empty ones that are spread over fewer than ten atoms. The optical permittivity is from r²SCAN in VASP.", "check_against_measurements": {"summary": "This method failed its check, against internal photoemission from one group on 12 channels and photoemission from seven groups on silicon. Between channels, a change in the insulator's conduction edge over the channel's valence edge was 0.68 eV off (root mean square), where 0.5 was allowed and predicting no change gives 0.70. A change of insulator was 0.69 eV off for electrons, against 0.64, and 0.87 for holes, against 0.92. Without silica, both were about twice as far off as predicting no change. Against internal photoemission, the conduction edges of insulators other than silica lay 0.5 eV too low on silicon, on average, and 0.5 eV too high on germanium. Barriers for holes were 0.7 eV too high on average, and Al₂O₃'s and HfO₂'s on silicon 0.9 to 2.3 eV too high. Nine of the alloy channels weren't compared, SiGe among them. The channel's gap, which the barrier for electrons subtracts, is unchecked, as are the density, the permittivity and the bonds.", "properties": {}}, "caveats": ["By our own rule, a cell is partly crystallised if its cations' strongest Bragg peak is over half a perfect crystal's. Glassy ones have 0.15 to 0.4 of it, and some lie between.", "The hybrid's gaps of these glasses can miss those of real films by about 2 eV either way. Silica's is 9.9 eV against a measured 8.9 (Afanas'ev and Stesmans, 2000)."], "quench_ps": 13.8, "partly_crystallised": false, "density_g_cm3": 6.702, "optical_permittivity_zz": 4.035, "gap_ev": {"r2scan": 4.341, "hse06": 5.398, "dielectric_dependent_pbe0": 6.133, "dielectric_dependent_pbe0_with_vibrations": 5.879}, "cations": {"La": {"anions_around": 7.158, "median_bond_angstrom": 2.492}, "Ta": {"anions_around": 5.385, "median_bond_angstrom": 1.951}}, "largest_force_left_ev_angstrom": 0.041, "structure_from_learned_potential": {"lattice_angstrom": [[11.367, 0.0, 0.0], [0.0, 11.367, 0.0], [0.0, 0.0, 11.367]], "sites_fractional": [["Ta", 0.7578, 0.0569, 0.0054], ["La", 0.553, 0.9623, 0.2108], ["O", 0.938, 0.4582, 0.0173], ["La", 0.6755, 0.7952, 0.5005], ["O", 0.4554, 0.4355, 0.5557], ["O", 0.7577, 0.0557, 0.17], ["O", 0.1344, 0.2315, 0.4924], ["La", 0.2362, 0.143, 0.3332], ["O", 0.7142, 0.3135, 0.7377], ["Ta", 0.4073, 0.3972, 0.3984], ["O", 0.3911, 0.2974, 0.2493], ["O", 0.5329, 0.1722, 0.0747], ["La", 0.5081, 0.0983, 0.509], ["O", 0.9762, 0.6741, 0.2], ["O", 0.4857, 0.7775, 0.1739], ["O", 0.0887, 0.9895, 0.2507], ["O", 0.2258, 0.7857, 0.3917], ["O", 0.0213, 0.5761, 0.7871], ["O", 0.808, 0.7366, 0.6524], ["O", 0.8782, 0.7614, 0.4129], ["La", 0.685, 0.4186, 0.5299], ["O", 0.6174, 0.3956, 0.0846], ["Ta", 0.833, 0.661, 0.2765], ["O", 0.544, 0.1504, 0.7036], ["Ta", 0.7175, 0.1472, 0.6936], ["O", 0.0828, 0.2846, 0.9419], ["Ta", 0.9833, 0.2228, 0.5603], ["O", 0.1784, 0.4921, 0.0637], ["O", 0.7972, 0.553, 0.4061], ["O", 0.6974, 0.5092, 0.8831], ["La", 0.5462, 0.9415, 0.8115], ["Ta", 0.334, 0.8624, 0.5028], ["Ta", 0.553, 0.2809, 0.1994], ["Ta", 0.0792, 0.3526, 0.0856], ["O", 0.6495, 0.927, 0.0074], ["O", 0.0471, 0.7506, 0.6098], ["La", 0.0448, 0.8827, 0.4326], ["O", 0.3706, 0.3484, 0.9939], ["O", 0.044, 0.3416, 0.6707], ["La", 0.578, 0.3247, 0.8927], ["La", 0.3013, 0.161, 0.9835], ["Ta", 0.1752, 0.9393, 0.1189], ["O", 0.7702, 0.5499, 0.154], ["O", 0.8209, 0.5048, 0.6772], ["O", 0.8869, 0.3214, 0.4783], ["La", 0.2266, 0.9701, 0.7629], ["O", 0.8947, 0.1613, 0.7024], ["O", 0.1756, 0.2416, 0.1595], ["O", 0.6788, 0.1141, 0.8664], ["O", 0.2383, 0.6253, 0.8752], ["O", 0.9502, 0.0717, 0.4831], ["Ta", 0.1476, 0.6728, 0.7296], ["Ta", 0.7244, 0.6302, 0.7694], ["O", 0.4276, 0.5871, 0.0533], ["O", 0.454, 0.7421, 0.4798], ["O", 0.8235, 0.7189, 0.8836], ["O", 0.8865, 0.9867, 0.9456], ["O", 0.1988, 0.9669, 0.5467], ["O", 0.3758, 0.9845, 0.8918], ["La", 0.2524, 0.327, 0.6534], ["Ta", 0.8003, 0.3832, 0.1156], ["La", 0.7927, 0.1302, 0.3518], ["La", 0.0291, 0.6563, 0.9936], ["O", 0.5588, 0.4206, 0.3397], ["O", 0.0879, 0.8066, 0.8362], ["O", 0.3852, 0.9769, 0.3884], ["O", 0.5845, 0.72, 0.8196], ["O", 0.6556, 0.963, 0.4016], ["O", 0.2146, 0.5464, 0.6397], ["O", 0.3587, 0.2479, 0.4714], ["O", 0.9462, 0.3236, 0.1909], ["O", 0.6972, 0.1921, 0.5315], ["La", 0.6229, 0.6811, 0.0502], ["La", 0.9027, 0.8735, 0.766], ["La", 0.9083, 0.3703, 0.8224], ["O", 0.7201, 0.9739, 0.6724], ["O", 0.4365, 0.9392, 0.6242], ["O", 0.7306, 0.3021, 0.2462], ["O", 0.1858, 0.776, 0.1059], ["O", 0.4136, 0.4718, 0.8154], ["O", 0.7183, 0.7659, 0.2277], ["O", 0.5735, 0.1584, 0.3115], ["La", 0.9499, 0.5789, 0.5526], ["La", 0.3264, 0.6811, 0.2405], ["O", 0.3017, 0.5114, 0.359], ["La", 0.4286, 0.6181, 0.6633], ["O", 0.2824, 0.7753, 0.6675], ["Ta", 0.3288, 0.5049, 0.9583], ["O", 0.6257, 0.6025, 0.6221], ["O", 0.3156, 0.0127, 0.1559], ["O", 0.7909, 0.2605, 0.998], ["O", 0.2576, 0.1747, 0.7758], ["O", 0.1421, 0.0126, 0.9802]]}, "structure_after_r2scan": {"lattice_angstrom": [[11.697, 0.261, 0.089], [0.261, 11.173, 0.237], [0.089, 0.237, 11.324]], "sites_fractional": [["Ta", 0.765, 0.0682, 0.003], ["La", 0.5688, 0.9502, 0.2084], ["O", 0.9306, 0.4609, 0.0185], ["La", 0.6603, 0.772, 0.4849], ["O", 0.4725, 0.4321, 0.5638], ["O", 0.7675, 0.0567, 0.1694], ["O", 0.1245, 0.2105, 0.492], ["La", 0.2417, 0.1454, 0.3335], ["O", 0.706, 0.3333, 0.7286], ["Ta", 0.4022, 0.3974, 0.4172], ["O", 0.3869, 0.3086, 0.2635], ["O", 0.506, 0.2164, 0.0676], ["La", 0.5093, 0.0936, 0.5142], ["O", 0.919, 0.7345, 0.1295], ["O", 0.5063, 0.7607, 0.1716], ["O", 0.0959, 0.992, 0.2622], ["O", 0.2368, 0.7995, 0.3894], ["O", 0.0456, 0.5511, 0.7984], ["O", 0.7976, 0.763, 0.6315], ["O", 0.963, 0.6952, 0.3615], ["La", 0.6816, 0.4311, 0.5206], ["O", 0.6186, 0.4147, 0.083], ["Ta", 0.8352, 0.6766, 0.2582], ["O", 0.5402, 0.1593, 0.7069], ["Ta", 0.7074, 0.1643, 0.6931], ["O", 0.0679, 0.2762, 0.9376], ["Ta", 0.9743, 0.2136, 0.5545], ["O", 0.1637, 0.4833, 0.052], ["O", 0.7787, 0.5836, 0.4118], ["O", 0.7227, 0.5168, 0.8818], ["La", 0.5562, 0.9502, 0.822], ["Ta", 0.3324, 0.8629, 0.5119], ["Ta", 0.5447, 0.2975, 0.2056], ["Ta", 0.068, 0.3469, 0.0776], ["O", 0.6502, 0.9507, 0.0134], ["O", 0.0602, 0.6999, 0.5853], ["La", 0.0532, 0.8682, 0.4343], ["O", 0.3334, 0.3548, 0.9035], ["O", 0.0306, 0.3453, 0.6503], ["La", 0.5787, 0.338, 0.8939], ["La", 0.2989, 0.1568, 0.9813], ["Ta", 0.1841, 0.93, 0.1358], ["O", 0.7684, 0.5532, 0.1655], ["O", 0.8371, 0.5207, 0.6686], ["O", 0.8849, 0.32, 0.4639], ["La", 0.2376, 0.9406, 0.7824], ["O", 0.8839, 0.1691, 0.7], ["O", 0.1773, 0.2403, 0.1525], ["O", 0.6761, 0.1359, 0.871], ["O", 0.2489, 0.6405, 0.8794], ["O", 0.9383, 0.0579, 0.4925], ["Ta", 0.1488, 0.6518, 0.7192], ["Ta", 0.7427, 0.6443, 0.7611], ["O", 0.3945, 0.5496, 0.1003], ["O", 0.4496, 0.7349, 0.4754], ["O", 0.8521, 0.7222, 0.854], ["O", 0.8825, 0.9903, 0.9293], ["O", 0.1913, 0.9509, 0.5608], ["O", 0.3852, 0.9794, 0.9052], ["La", 0.2317, 0.3061, 0.6666], ["Ta", 0.7995, 0.3863, 0.1181], ["La", 0.7834, 0.1247, 0.354], ["La", 0.0273, 0.6649, 0.9801], ["O", 0.5438, 0.4308, 0.3369], ["O", 0.0849, 0.7966, 0.8061], ["O", 0.381, 0.9884, 0.4021], ["O", 0.6083, 0.734, 0.8272], ["O", 0.6498, 0.9694, 0.4162], ["O", 0.248, 0.5192, 0.6709], ["O", 0.3503, 0.2486, 0.4878], ["O", 0.9397, 0.3156, 0.1908], ["O", 0.6863, 0.2045, 0.5275], ["La", 0.5876, 0.6308, 0.0297], ["La", 0.899, 0.894, 0.7428], ["La", 0.9035, 0.3764, 0.819], ["O", 0.7199, 0.9914, 0.6888], ["O", 0.4356, 0.928, 0.6335], ["O", 0.7218, 0.3074, 0.249], ["O", 0.1976, 0.764, 0.1301], ["O", 0.4677, 0.533, 0.8819], ["O", 0.726, 0.7963, 0.2769], ["O", 0.5689, 0.157, 0.2993], ["La", 0.9603, 0.5404, 0.5157], ["La", 0.3482, 0.6787, 0.2634], ["O", 0.2904, 0.5128, 0.3919], ["La", 0.4355, 0.6098, 0.6782], ["O", 0.2843, 0.7558, 0.6612], ["Ta", 0.3179, 0.5104, 0.965], ["O", 0.6285, 0.6061, 0.6301], ["O", 0.3195, 0.0041, 0.1645], ["O", 0.7894, 0.2632, 0.002], ["O", 0.2375, 0.1455, 0.7818], ["O", 0.1509, 0.9959, 0.9891]]}, "run_times": ["r²SCAN and HSE06 on the channel's crystal in our DFT code (8 atoms): 46 s on 16 vCPUs (Intel Xeon).", "melt, quench and vibrations of the glass with PET-MAD, 6 runs (93 atoms): 707 to 1,874 s each on 4 vCPUs (AMD EPYC, Intel Xeon).", "r²SCAN relaxation of the glass in our DFT code, 6 runs (93 atoms): 169 to 746 s each on 16 vCPUs (AMD EPYC, Intel Xeon).", "levels of the glass in our DFT code, once with HSE06 and twice with dielectric-dependent PBE0, 6 runs (93 atoms): 213 to 417 s each on 16 vCPUs (AMD EPYC, Intel Xeon).", "melt and quench of the insulator on the channel with PET-MAD, 10 runs (216 atoms): 436 to 1,145 s each on 16 vCPUs (AMD EPYC, Intel Xeon).", "r²SCAN relaxation of the stack in our DFT code, 10 runs (216 atoms): 222 to 1,142 s each on 16 vCPUs (AMD EPYC, Intel Xeon)."]}